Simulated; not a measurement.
{"formula": "Sr3Pd3In8", "space_group": "Immm", "property": "Bader charges", "method": {"name": "r²SCAN, with Bader's analysis of the density", "program": "our DFT code", "known_error": "In our tests on over 100 crystals, our DFT code's and VASP's mean charges of an element differed by 0.01 e in the median, and by about 0.3 e at most, in perchlorates, where our DFT code's match a calculation with all the electrons."}, "notes": ["Sites are numbered by element in the order of the structure's list, and are given only where an element's atoms differ by 0.05 e or more.", "A Bader charge is not an oxidation state: in a salt it's usually smaller, and in an alloy it also counts how the atoms share the space.", "Our own script averages the atoms' charges, and gives any maximum of the density on a bond between two like atoms of a non-metal or metalloid to those atoms.", "Electrons between the atoms, as in an electride, count as an atom's unless the density has a maximum there."], "values": {"mean_charges_e": {"Sr": 1.38, "Pd": -0.86, "In": -0.2}, "charges_of_unlike_sites_e": {"In1": -0.11, "In2": -0.28}, "mean_basin_volumes_Å3": {"Sr": 20.3, "Pd": 24.7, "In": 27.2}}, "structure": {"cell": {"a": 4.703, "b": 11.047, "c": 13.568}, "sites": [["Sr", "2a", 0, 0, 0], ["Sr", "4i", 0, 0, 0.3358], ["Pd", "2d", 0.5, 0, 0.5], ["Pd", "4h", 0, 0.2407, 0.5], ["In", "8l", 0, 0.2866, 0.1132], ["In", "8l", 0, 0.3628, 0.3243]], "relaxed_in": "r²SCAN", "starting_structure": "a calculated one from the Alexandria database"}, "ground_state": {"method": "r²SCAN", "program": "our DFT code", "energy_above_hull_meV_per_atom": 43, "magnetic_order": "none"}, "run_times": {"this_property": ["Our DFT code, r²SCAN single point with Bader charges (14 atoms, 288 k-points): 23 s on 16 vCPUs (Intel Xeon)."]}}